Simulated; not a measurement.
{"formula": "K2UTiTe4", "space_group": "P2/m", "property": "band gap", "method": {"name": "HSE06, without phonons or spin–orbit coupling", "program": "dft", "known_error": "We have no test on such magnets, and in our tests on four magnetic dioxides of actinides HSE06 missed the measured gap by 0.3 eV on average."}, "notes": ["The least direct gap is taken within one spin.", "Spin–orbit coupling, which is left out, splits the 5f bands of uranium, and may change this gap markedly.", "HSE06 can hold up moments and open a false gap in a compound that is really a metal, as many with one d electron or a mixed valence are.", "HSE06 with spin–orbit coupling isn't set up here for magnets.", "Coordinates of k are in the reciprocal axes of the conventional cell.", "The remaining notes are on the crystal's structure and ground state.", "A partly filled 5f shell has several states in r²SCAN, and a calculation can end in one that is up to 0.1 eV per atom above the lowest, with another gap and another ranking of the magnetic orders.", "The ground state's moments on uranium are the spins alone, without the orbital moments that spin–orbit coupling brings. The real moments on uranium, and their order, may be quite different, or they may vanish.", "r²SCAN+rVV10 can choose the wrong magnetic order, or give one to a crystal that really has none."], "caution": "The crystal's structure or ground state is in some doubt; see the notes after the results.", "values": {"band_gap_eV": 0.71, "gap_type": "indirect", "valence_top_at": "zone-boundary point k = (0.5, 0, −0.5)", "conduction_bottom_at": "zone-boundary point k = (0.5, 0.5, 0)", "least_direct_gap_eV": 0.83, "least_direct_gap_at": "zone-boundary point k = (0.5, 0, −0.5)", "band_gap_with_spin_orbit_eV": null}, "structure": {"cell": {"a": 7.454, "b": 4.398, "c": 8.52, "beta": 107.52}, "sites": [["K", "1a", 0, 0, 0], ["K", "1e", 0.5, 0.5, 0], ["U", "1f", 0, 0.5, 0.5], ["Ti", "1g", 0.5, 0, 0.5], ["Te", "2m", 0.2519, 0, 0.7127], ["Te", "2n", 0.2828, 0.5, 0.302]], "relaxed_in": "r²SCAN+rVV10", "starting_structure": "a calculated one from the Alexandria database"}, "ground_state": {"method": "r²SCAN+rVV10", "program": "dft", "energy_above_hull_meV_per_atom": 14, "band_gap_eV": 0.12, "band_gap_with_spin_orbit_eV": 0.0, "magnetic_order": "ferromagnetic", "kind_of_order_is_decided_in_this_method": false}, "notes_on_the_results": {"notes": ["Both edges belong to the majority spin.", "The remaining notes are on the crystal's structure and ground state.", "The magnetic order is undecided, since an order that lay near or below parallel spins in rougher runs has no final run on this structure.", "Calculated moments can open a gap as narrow as this crystal's in one that is really a metal, as r²SCAN's do in TaSe₂, though a real gap may also be wider."]}, "run_times": {"this_property": ["HSE06 single point with band energies, 4 runs (8 atoms, 30 k-points, spin-polarised): from 21 min to 56 min (both of those: bands at 9 k-points) on 16 vCPUs (Intel Xeon), summing to 2.3 h.", "PBEsol+U single point, 2 runs (8 atoms, 12 k-points, spin-polarised): 19 s to 4.0 min each on 4 vCPUs (Intel Xeon).", "PBEsol+U search for the lowest filling of the orbitals (8 atoms, 12 k-points, spin-polarised, light settings): 5.8 min on 4 vCPUs (Intel Xeon).", "Together these used 38 vCPU-hours."]}}